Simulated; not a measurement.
{"material": "amorphous Hf₀.₈Si₀.₂O₂ on monolayer WSe₂", "family": "amorphous insulators on monolayer channels", "design": {"channel": "WSe2", "host": "Hf", "guest": "Si", "share": 0.2, "nitrogen": 0}, "what": "one periodic stack of amorphous Hf₀.₈Si₀.₂O₂ and monolayer WSe₂, with two interfaces", "formula": "Hf32W12H8O84Se24Si8", "method": "A stack is periodic, with one perfect trigonal prismatic sheet of 12 formula units between the two faces of a film of the insulator. The film was melted and quenched alone by the learned potential PET-MAD, with every mass set to 25 u, and four hydrogens on each face, which extra anions balance (two H₂O in an oxide). Restraints kept it within 21 Å, the anions apart, and each hydrogen on an anion near its face. That potential, with D3's dispersion, laid the sheet on the film and set the stack's height. Then r²SCAN+rVV10 relaxed its atoms for up to about eight steps at Γ, and r²SCAN at one other k-point lined up the sheet and the film's middle by the potentials at their atoms. The insulator's edges are medians over 6 cells of the glass alone, which PET-MAD quenched and r²SCAN relaxed. They are from PBE0 with 1/ε∞ of exact exchange, in one snapshot of PET-MAD's zero-point and 300 K vibrations. The sheet is cut from the 2H crystal, as r²SCAN+rVV10 relaxes that. Its edges are the free sheet's in HSE06, each moved as spin–orbit coupling moves r²SCAN's. The code is our DFT code, but for the crystal, the spin–orbit shifts and the glass's ε∞, which are VASP's.", "check_against_measurements": {"summary": "This method failed its check, against 20 barriers for holes by photoemission on MoS₂ and WS₂ of one or more layers. A change of insulator was 1.31 eV off (root mean square), where 0.5 was allowed and predicting no change gives 1.28. The values were 1.0 eV off, and the worst, one each of TiO₂ and ZnO, 2.5 eV. Three changes of channel on silica were 0.95 eV off, against 0.57. Six conduction edges by internal photoemission were from 0.4 eV too low to 1.4 eV too high. These figures are from before hydrogen was tethered to the anions in the melt. The channel's gap, which the barrier for electrons subtracts, is unchecked, as are the density, the permittivity and the bonds.", "properties": {}}, "caveats": ["The barriers rest on the dipoles of the film's faces, which the potential and the assumed amount of hydrogen set, and the standard errors leave that out. The potential feels no long-range field, and nothing keeps a film unpolarised. So a stack's barriers are for the film's middle, between faces whose own can differ by 2 eV. An insulator that is grown on a sheet may meet it quite differently, and its screening of the sheet's gap isn't included.", "A stack has a gap if r²SCAN gives it over 0.3 eV at its one k-point. The others are averaged in, and the mean is unsound if they are the majority.", "By our own rule, a cell is partly crystallised if its cations' strongest Bragg peak is over half a perfect crystal's. Glassy ones have 0.15 to 0.4 of it, and some lie between.", "The hybrid's gaps of these glasses can miss those of real films by about 2 eV either way. Silica's is 9.9 eV against a measured 8.9 (Afanas'ev and Stesmans, 2000).", "The quick quench leaves defects in some films, such as molecules of water, or silicon with under four anions."], "this_stack": {"electron_barrier_ev": 1.658, "hole_barrier_ev": 3.178, "r2scan_gap_at_one_k_point_ev": 2.278}, "mean_of_all_stacks": {"electron_barrier_ev": 1.474, "hole_barrier_ev": 3.362, "percent_with_a_gap": 100.0}, "partly_crystallised": false, "strongest_bragg_peak_of_the_cations": 0.312, "closest_pair_across_without_hydrogen": {"atoms": "Se–Hf", "angstrom": 3.07}, "hydrogens_on_no_anion": 0, "oxygens_with_two_or_more_hydrogens": 0, "silicons_with_under_four_anions": 0, "quench_ps": 14.1, "structure_from_learned_potential": {"lattice_angstrom": [[11.424, 0.0, 0.0], [-5.712, 9.894, 0.0], [0.0, 0.0, 24.495]], "sites_fractional": [["W", 0.1756, 0.6633, 0.0544], ["Se", 0.8431, 0.33, 0.9863], ["Se", 0.8427, 0.3306, 0.1221], ["W", 0.3429, 0.9975, 0.0548], ["Se", 0.0095, 0.6644, 0.9869], ["Se", 0.0086, 0.6617, 0.1221], ["W", 0.1765, 0.1642, 0.0552], ["Se", 0.845, 0.8308, 0.9883], ["Se", 0.8424, 0.8299, 0.1233], ["W", 0.3417, 0.4955, 0.0546], ["Se", 0.0094, 0.1627, 0.987], ["Se", 0.0096, 0.1644, 0.123], ["W", 0.5087, 0.8307, 0.0548], ["Se", 0.1758, 0.4965, 0.9866], ["Se", 0.1761, 0.4971, 0.1222], ["W", 0.5092, 0.3311, 0.054], ["Se", 0.1758, 0.9969, 0.9874], ["Se", 0.1768, 0.9976, 0.1232], ["W", 0.6769, 0.6636, 0.0548], ["Se", 0.3414, 0.3294, 0.9863], ["Se", 0.3434, 0.3307, 0.1226], ["W", 0.8435, 0.9972, 0.0554], ["Se", 0.5088, 0.6632, 0.9875], ["Se", 0.509, 0.6635, 0.1223], ["W", 0.6763, 0.1646, 0.0545], ["Se", 0.3423, 0.8308, 0.987], ["Se", 0.3419, 0.8299, 0.1223], ["W", 0.8421, 0.4964, 0.0541], ["Se", 0.5092, 0.1636, 0.9864], ["Se", 0.5106, 0.1657, 0.1217], ["W", 0.01, 0.8303, 0.0557], ["Se", 0.6761, 0.4979, 0.9862], ["Se", 0.6762, 0.4969, 0.1223], ["W", 0.0093, 0.33, 0.0545], ["Se", 0.6765, 0.9975, 0.9877], ["Se", 0.6754, 0.9974, 0.1227], ["O", 0.1542, 0.0321, 0.7546], ["O", 0.8413, 0.5348, 0.529], ["O", 0.0154, 0.2437, 0.5795], ["O", 0.8191, 0.7573, 0.4826], ["O", 0.5897, 0.3525, 0.5334], ["O", 0.5991, 0.0618, 0.4447], ["Si", 0.388, 0.9934, 0.2981], ["Hf", 0.4756, 0.9525, 0.8219], ["Hf", 0.4828, 0.7133, 0.5858], ["Hf", 0.0501, 0.87, 0.6953], ["Hf", 0.5411, 0.1961, 0.4772], ["O", 0.4215, 0.8562, 0.7515], ["O", 0.2148, 0.8585, 0.6661], ["Hf", 0.3908, 0.6632, 0.7217], ["O", 0.339, 0.5612, 0.4133], ["O", 0.9954, 0.6224, 0.7962], ["Hf", 0.8115, 0.1771, 0.4611], ["O", 0.0843, 0.1329, 0.3555], ["O", 0.3831, 0.1162, 0.7071], ["O", 0.5454, 0.5134, 0.4648], ["O", 0.3286, 0.4566, 0.7206], ["Si", 0.9432, 0.0715, 0.3905], ["O", 0.6303, 0.7997, 0.4339], ["Hf", 0.1108, 0.4532, 0.5509], ["Hf", 0.5338, 0.6872, 0.8508], ["Hf", 0.9547, 0.2615, 0.6616], ["O", 0.2529, 0.5158, 0.6129], ["Hf", 0.6811, 0.5778, 0.5318], ["Hf", 0.0724, 0.5084, 0.7799], ["O", 0.3927, 0.2739, 0.7792], ["O", 0.0427, 0.7239, 0.2471], ["O", 0.7018, 0.3513, 0.6474], ["O", 0.4875, 0.2393, 0.4033], ["Si", 0.6399, 0.0635, 0.5908], ["O", 0.4909, 0.3884, 0.6593], ["O", 0.9972, 0.1813, 0.4419], ["Hf", 0.3738, 0.3631, 0.5072], ["O", 0.063, 0.7177, 0.4608], ["O", 0.6098, 0.915, 0.5821], ["Hf", 0.5855, 0.3051, 0.7105], ["O", 0.522, 0.6318, 0.6612], ["O", 0.3232, 0.0819, 0.3195], ["O", 0.183, 0.6066, 0.7109], ["O", 0.4222, 0.0191, 0.2333], ["O", 0.6648, 0.0877, 0.8301], ["O", 0.2912, 0.3134, 0.4212], ["O", 0.0432, 0.8288, 0.3434], ["O", 0.1612, 0.4524, 0.3441], ["Hf", 0.2592, 0.1459, 0.3822], ["O", 0.7263, 0.3296, 0.4458], ["O", 0.6051, 0.132, 0.7249], ["O", 0.4882, 0.7398, 0.3419], ["O", 0.1016, 0.9978, 0.5355], ["O", 0.2118, 0.3835, 0.505], ["O", 0.7282, 0.376, 0.7707], ["Hf", 0.3184, 0.3937, 0.6411], ["O", 0.129, 0.536, 0.4672], ["O", 0.4274, 0.4893, 0.8619], ["Hf", 0.1081, 0.6463, 0.6453], ["O", 0.674, 0.1674, 0.5367], ["O", 0.5075, 0.06, 0.6159], ["O", 0.7742, 0.1585, 0.6268], ["Hf", 0.5261, 0.6114, 0.3979], ["O", 0.9483, 0.3725, 0.7245], ["O", 0.3568, 0.8065, 0.4149], ["O", 0.1405, 0.6526, 0.5635], ["Hf", 0.7755, 0.3643, 0.5752], ["O", 0.7743, 0.3803, 0.3224], ["O", 0.1261, 0.2407, 0.6669], ["Si", 0.2209, 0.014, 0.4973], ["O", 0.8344, 0.5805, 0.4081], ["O", 0.9148, 0.0062, 0.8445], ["Hf", 0.991, 0.0658, 0.7753], ["O", 0.9997, 0.9677, 0.6461], ["Si", 0.6086, 0.5511, 0.6607], ["O", 0.1257, 0.242, 0.8049], ["Hf", 0.309, 0.3943, 0.799], ["O", 0.9099, 0.2206, 0.2883], ["O", 0.3057, 0.9397, 0.5106], ["O", 0.9639, 0.6704, 0.6804], ["O", 0.3761, 0.6992, 0.5227], ["O", 0.278, 0.2498, 0.5819], ["O", 0.2715, 0.8289, 0.3072], ["O", 0.7918, 0.0649, 0.3833], ["O", 0.715, 0.602, 0.6118], ["O", 0.1629, 0.9853, 0.4337], ["O", 0.647, 0.7442, 0.538], ["O", 0.6738, 0.5404, 0.7178], ["Hf", 0.7742, 0.221, 0.773], ["O", 0.7127, 0.613, 0.8347], ["Hf", 0.2865, 0.6601, 0.3563], ["Hf", 0.9307, 0.5056, 0.4585], ["O", 0.9435, 0.3569, 0.4067], ["O", 0.5415, 0.7058, 0.7727], ["Si", 0.7357, 0.8433, 0.4873], ["O", 0.0813, 0.6192, 0.3416], ["O", 0.9139, 0.3517, 0.5142], ["O", 0.3468, 0.1704, 0.4926], ["O", 0.2593, 0.5503, 0.8013], ["O", 0.4622, 0.5068, 0.5664], ["O", 0.8946, 0.9173, 0.4031], ["O", 0.4499, 0.8012, 0.867], ["O", 0.8764, 0.1248, 0.7334], ["O", 0.7948, 0.0023, 0.4964], ["Hf", 0.6679, 0.4078, 0.3758], ["Hf", 0.252, 0.7486, 0.4896], ["Hf", 0.1494, 0.3814, 0.422], ["O", 0.4073, 0.7794, 0.6524], ["O", 0.9094, 0.8213, 0.7545], ["Si", 0.318, 0.1128, 0.7673], ["Hf", 0.4197, 0.9599, 0.6821], ["O", 0.5861, 0.5158, 0.3499], ["O", 0.7036, 0.8247, 0.8887], ["Hf", 0.5733, 0.9273, 0.3869], ["Hf", 0.961, 0.7885, 0.4178], ["Hf", 0.829, 0.6212, 0.7714], ["O", 0.9391, 0.342, 0.8303], ["Si", 0.1003, 0.7519, 0.3083], ["O", 0.9733, 0.4374, 0.6177], ["O", 0.3543, 0.0326, 0.8126], ["Hf", 0.9585, 0.3984, 0.317], ["O", 0.0192, 0.4863, 0.2424], ["Hf", 0.084, 0.1171, 0.5918], ["O", 0.5201, 0.0107, 0.3288], ["H", 0.0303, 0.6359, 0.2345], ["H", 0.9965, 0.4235, 0.2127], ["H", 0.8196, 0.1449, 0.2873], ["H", 0.3644, 0.0402, 0.2121], ["H", 0.6887, 0.8946, 0.9035], ["H", 0.6614, 0.526, 0.852], ["H", 0.9694, 0.2938, 0.8533], ["H", 0.8359, 0.9254, 0.861]]}, "structure_after_r2scan": {"lattice_angstrom": [[11.424, 0.0, 0.0], [-5.712, 9.894, 0.0], [0.0, 0.0, 24.495]], "sites_fractional": [["W", 0.2054, 0.6681, 0.0497], ["Se", 0.8722, 0.3348, 0.9814], ["Se", 0.8725, 0.3356, 0.1173], ["W", 0.3722, 0.0022, 0.0507], ["Se", 0.0394, 0.6692, 0.9813], ["Se", 0.0386, 0.6673, 0.1177], ["W", 0.2055, 0.1687, 0.0502], ["Se", 0.8745, 0.8358, 0.9816], ["Se", 0.8722, 0.835, 0.1185], ["W", 0.3712, 0.5004, 0.0494], ["Se", 0.0389, 0.1678, 0.9813], ["Se", 0.0384, 0.1688, 0.118], ["W", 0.5384, 0.8366, 0.05], ["Se", 0.2056, 0.5019, 0.9808], ["Se", 0.2056, 0.5014, 0.1178], ["W", 0.5382, 0.3349, 0.0497], ["Se", 0.2056, 0.0018, 0.9822], ["Se", 0.205, 0.002, 0.1185], ["W", 0.7074, 0.6696, 0.0496], ["Se", 0.371, 0.3335, 0.9815], ["Se", 0.3723, 0.3355, 0.1182], ["W", 0.8722, 0.0013, 0.0498], ["Se", 0.539, 0.6696, 0.9825], ["Se", 0.5389, 0.6684, 0.1173], ["W", 0.7052, 0.1687, 0.0498], ["Se", 0.3712, 0.8366, 0.9823], ["Se", 0.3714, 0.8344, 0.1185], ["W", 0.8725, 0.5021, 0.0493], ["Se", 0.5379, 0.1677, 0.9816], ["Se", 0.5398, 0.1698, 0.1182], ["W", 0.0388, 0.8348, 0.0503], ["Se", 0.705, 0.5015, 0.9815], ["Se", 0.7061, 0.5022, 0.1177], ["W", 0.0394, 0.3352, 0.0494], ["Se", 0.7055, 0.0028, 0.982], ["Se", 0.7056, 0.0022, 0.1182], ["O", 0.1531, 0.0364, 0.7542], ["O", 0.8195, 0.5202, 0.5306], ["O", 0.0129, 0.2383, 0.5827], ["O", 0.8036, 0.7513, 0.4846], ["O", 0.5519, 0.3503, 0.5273], ["O", 0.5816, 0.056, 0.4457], ["Si", 0.3683, 0.9899, 0.3006], ["Hf", 0.4775, 0.947, 0.8235], ["Hf", 0.4747, 0.7154, 0.5882], ["Hf", 0.0342, 0.8494, 0.6994], ["Hf", 0.5236, 0.1914, 0.4786], ["O", 0.4539, 0.8612, 0.7512], ["O", 0.2189, 0.8649, 0.6814], ["Hf", 0.3802, 0.6586, 0.7259], ["O", 0.322, 0.5637, 0.4147], ["O", 0.9857, 0.5951, 0.8016], ["Hf", 0.7948, 0.1739, 0.4619], ["O", 0.0753, 0.1348, 0.3624], ["O", 0.3841, 0.1287, 0.7054], ["O", 0.5308, 0.5236, 0.4678], ["O", 0.3189, 0.4567, 0.7185], ["Si", 0.9308, 0.07, 0.3949], ["O", 0.6162, 0.7954, 0.4336], ["Hf", 0.1033, 0.4502, 0.5507], ["Hf", 0.5516, 0.6851, 0.8574], ["Hf", 0.9492, 0.2641, 0.6619], ["O", 0.2442, 0.5168, 0.6141], ["Hf", 0.6673, 0.5758, 0.5348], ["Hf", 0.0702, 0.4888, 0.784], ["O", 0.3868, 0.2741, 0.7826], ["O", 0.0224, 0.7148, 0.2479], ["O", 0.6893, 0.3547, 0.6468], ["O", 0.4758, 0.2382, 0.405], ["Si", 0.6296, 0.066, 0.5922], ["O", 0.4864, 0.4001, 0.6628], ["O", 0.9827, 0.1805, 0.4462], ["Hf", 0.3683, 0.3629, 0.5077], ["O", 0.0479, 0.7121, 0.4633], ["O", 0.6077, 0.9184, 0.5926], ["Hf", 0.5779, 0.3099, 0.7111], ["O", 0.5246, 0.6482, 0.6663], ["O", 0.3038, 0.0748, 0.3265], ["O", 0.1746, 0.5958, 0.7144], ["O", 0.3999, 0.0221, 0.2361], ["O", 0.6634, 0.0844, 0.8303], ["O", 0.2903, 0.325, 0.4208], ["O", 0.0197, 0.8187, 0.3444], ["O", 0.1485, 0.449, 0.3445], ["Hf", 0.2511, 0.1454, 0.39], ["O", 0.7122, 0.322, 0.4476], ["O", 0.6011, 0.1348, 0.7232], ["O", 0.473, 0.7363, 0.3421], ["O", 0.0889, 0.9874, 0.5413], ["O", 0.2039, 0.3827, 0.5059], ["O", 0.7163, 0.3692, 0.7733], ["Hf", 0.3116, 0.394, 0.641], ["O", 0.1177, 0.5332, 0.4682], ["O", 0.4235, 0.4914, 0.8723], ["Hf", 0.1431, 0.6674, 0.645], ["O", 0.6586, 0.1678, 0.5379], ["O", 0.4945, 0.0567, 0.6174], ["O", 0.7684, 0.1748, 0.624], ["Hf", 0.5077, 0.6065, 0.3985], ["O", 0.9385, 0.3709, 0.726], ["O", 0.3422, 0.8054, 0.4143], ["O", 0.1369, 0.6492, 0.5621], ["Hf", 0.7866, 0.3654, 0.5814], ["O", 0.763, 0.3792, 0.3236], ["O", 0.1159, 0.2363, 0.6736], ["Si", 0.2017, 0.0043, 0.4991], ["O", 0.8194, 0.5741, 0.4109], ["O", 0.936, 0.0238, 0.8239], ["Hf", 0.0259, 0.1181, 0.761], ["O", 0.995, 0.9706, 0.6569], ["Si", 0.6069, 0.5623, 0.6662], ["O", 0.1364, 0.29, 0.7975], ["Hf", 0.3345, 0.4229, 0.8007], ["O", 0.898, 0.2155, 0.2907], ["O", 0.2963, 0.9395, 0.5111], ["O", 0.9803, 0.6772, 0.6623], ["O", 0.3782, 0.7167, 0.524], ["O", 0.2684, 0.2438, 0.5851], ["O", 0.2518, 0.8251, 0.3083], ["O", 0.7794, 0.0626, 0.3854], ["O", 0.7051, 0.6088, 0.6144], ["O", 0.1394, 0.972, 0.4365], ["O", 0.6342, 0.7447, 0.5394], ["O", 0.6726, 0.5396, 0.7215], ["Hf", 0.7677, 0.2155, 0.7715], ["O", 0.702, 0.5966, 0.8473], ["Hf", 0.2722, 0.6579, 0.3555], ["Hf", 0.9167, 0.5003, 0.4601], ["O", 0.9312, 0.3558, 0.4073], ["O", 0.5105, 0.6403, 0.7802], ["Si", 0.7213, 0.8396, 0.4872], ["O", 0.0649, 0.6139, 0.3429], ["O", 0.9065, 0.3459, 0.5156], ["O", 0.3187, 0.1622, 0.4866], ["O", 0.266, 0.5669, 0.8027], ["O", 0.4484, 0.5075, 0.5699], ["O", 0.8811, 0.9157, 0.4082], ["O", 0.4669, 0.8005, 0.8668], ["O", 0.8658, 0.1271, 0.7269], ["O", 0.7749, 0.9976, 0.4976], ["Hf", 0.6566, 0.4055, 0.3771], ["Hf", 0.2422, 0.7464, 0.489], ["Hf", 0.1382, 0.3791, 0.4223], ["O", 0.3748, 0.7705, 0.652], ["O", 0.9022, 0.7741, 0.7582], ["Si", 0.3155, 0.1147, 0.7662], ["Hf", 0.4227, 0.9673, 0.6871], ["O", 0.5732, 0.512, 0.3523], ["O", 0.7347, 0.8486, 0.876], ["Hf", 0.5581, 0.9238, 0.3875], ["Hf", 0.9461, 0.7835, 0.4197], ["Hf", 0.8122, 0.5875, 0.7841], ["O", 0.9213, 0.3236, 0.8312], ["Si", 0.0803, 0.7448, 0.309], ["O", 0.9727, 0.4367, 0.6189], ["O", 0.3557, 0.025, 0.8053], ["Hf", 0.9456, 0.3938, 0.3175], ["O", 0.0095, 0.4828, 0.2435], ["Hf", 0.0764, 0.1088, 0.5977], ["O", 0.5021, 0.005, 0.3295], ["H", 0.0146, 0.6284, 0.2352], ["H", 0.992, 0.424, 0.2127], ["H", 0.8113, 0.136, 0.2863], ["H", 0.334, 0.0315, 0.215], ["H", 0.7223, 0.9242, 0.8851], ["H", 0.6621, 0.5202, 0.8719], ["H", 0.9195, 0.2838, 0.866], ["H", 0.8639, 0.9446, 0.8441]]}, "definitions": "The barrier for holes is the channel's valence edge less the insulator's, and that for electrons is the insulator's conduction edge less the channel's. By our own rule, the glass's valence edge passes over one filled level for every 20 anions, which in oxides usually puts it 0.2 to 0.7 eV under the highest, and with nitrogen can put it further. Its conduction edge passes over up to as many empty levels that are spread over fewer than ten atoms.", "run_times": ["r²SCAN and HSE06 on the channel in our DFT code, 2 runs (3 to 12 atoms): 24 to 45 s each on 16 vCPUs (AMD EPYC, Intel Xeon).", "melt, quench and vibrations of the glass with PET-MAD, 6 runs (105 atoms): 2,193 to 2,435 s each on 4 vCPUs (AMD EPYC).", "r²SCAN relaxation of the glass in our DFT code, 6 runs (105 atoms): 224 to 977 s each on 16 vCPUs (AMD EPYC, Intel Xeon).", "levels of the glass in our DFT code, once with HSE06 and twice with dielectric-dependent PBE0, 6 runs (105 atoms): 405 to 776 s each on 16 vCPUs (AMD EPYC, Intel Xeon).", "melt and quench of the film with PET-MAD, 16 runs (132 atoms): 1,550 to 3,351 s each on 4 vCPUs (AMD EPYC).", "relaxation of the sheet on the film with PET-MAD and D3, 16 runs (168 atoms): 387 to 884 s each on 4 vCPUs (AMD EPYC).", "r²SCAN+rVV10 relaxation of the stack in our DFT code, 15 runs (168 atoms): 100 to 203 s each on 16 vCPUs (AMD EPYC, Intel Xeon).", "r²SCAN+rVV10 relaxation of the stack in our DFT code, with no result as it stopped with an error, 2 runs: 233 to 265 s each on 16 vCPUs (AMD EPYC, Intel Xeon)."]}